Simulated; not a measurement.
{"formula": "AgFe2S3", "space_group": "P2_1/c", "property": "effective masses", "method": {"name": "r²SCAN without spin–orbit coupling or phonons, as the bare bands' conductivity masses, averaged over each edge's carriers at 300 K", "program": "The DFT code and BoltzTraP2 26.3.1", "known_error": "We have no test on magnets, whose masses depend strongly on the functional."}, "notes": ["A carrier's mass is the harmonic mean over directions.", "The distance to the next band is the least at one k-point, among the states within 0.1 eV of the edge.", "The moments are held in their order, which a real crystal may have lost at 300 K. Another order, even of nearly the same energy, can halve or double a heavy mass.", "Coordinates of k are in the reciprocal axes of the conventional cell.", "The remaining notes are on the crystal's structure and ground state.", "r²SCAN's large moments can open a gap in a chalcogenide or pnictide of Fe, Co or Ni that is really a metal, as FeSe is, though a real gap may also be over twice as wide.", "r²SCAN can choose the wrong magnetic order, or give one to a crystal that really has none."], "caution": "Some of these results are doubtful; see the notes after them.", "structure": {"cell": {"a": 6.657, "b": 6.54, "c": 13.226, "beta": 120.6}, "sites": [["Ag", "4e", 0.1616, 0.114, 0.3299], ["Fe", "4e", 0.1771, 0.6233, 0.5045], ["Fe", "4e", 0.5037, 0.6286, 0.3326], ["S", "4e", 0.1543, 0.2275, 0.0047], ["S", "4e", 0.206, 0.7336, 0.3521], ["S", "4e", 0.4963, 0.7213, 0.6768]], "relaxed_in": "r²SCAN", "starting_structure": "a measured one from the Crystallography Open Database"}, "values": {"electron_mass_mₑ": 2.9, "electron_masses_by_direction_mₑ": {"at 4° from the normal to the bc plane": 1.4, "at 4° from c": 5.9, "along b": 8.6}, "electron_density_of_states_mass_mₑ": 3.9, "effective_density_of_conduction_states_at_300_K_per_cm3": 1.9e+20, "conduction_bottom_at": "zone-boundary point k = (0.5, 0, −1)", "distance_to_the_next_conduction_band_of_its_spin_eV": 0.0, "hole_mass_mₑ": 3.0, "hole_masses_by_direction_mₑ": {"along b": 2.3, "at 17° from [10−1]": 2.3, "at 23° from the normal to the ab plane": 6.9}, "hole_density_of_states_mass_mₑ": 2.7, "effective_density_of_valence_states_at_300_K_per_cm3": 1.1e+20, "valence_top_at": "zone-boundary point k = (0.5, 0, −1)", "distance_to_the_next_valence_band_of_its_spin_eV": 0.0}, "ground_state": {"method": "r²SCAN", "program": "dft", "energy_above_hull_meV_per_atom": 0, "magnetic_order": "antiferromagnetic"}, "notes_on_the_results": {"notes": ["HSE06 puts the conduction bottom at zone-boundary point k = (0.5, 0.5, −1), so the electrons' masses may differ from these.", "The gap of these bands, 0.95 eV, is well under HSE06's, 2.17, but HSE06 can overstate the gaps of such compounds, so either may be the nearer."]}, "run_times": {"this_property": ["r²SCAN single point with band energies, 8 runs (24 atoms, 72 k-points, spin-polarised): from 61 s (bands at 39 k-points) to 3.9 min (bands at 268 k-points) on 16 vCPUs (AMD EPYC), summing to 19 min.", "BoltzTraP2, band interpolation and Boltzmann transport (24 atoms, 26 bands, 568 irreducible k-points): 23 s on 4 vCPUs (Intel Xeon).", "Together these used 5.2 vCPU-hours."]}}